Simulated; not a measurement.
{"formula": "ZrF4", "space_group": "P2_1/c", "property": "point defect", "of": {"defect": "Hf on Zr's site"}, "method": {"name": "r²SCAN supercell at one k-point, searched from several starting structures in PBEsol, relaxed in VASP, given its energies by single points in our DFT code, corrected for its size, and set against HSE06's band edges", "program": "VASP 6.6.1 for the supercells' structures, with our DFT code for their energies, our DFT code for the band edges and the permittivity, and pydefect 0.10.1 for the correction", "known_error": "Twenty-nine levels of Ti to Cu, nearly all in tetrahedral semiconductors, were 0.2 eV from measured ones on average, but both in gaps of over 3.5 eV were 0.8 too high; formation energies were 0.5 eV off for Schottky and Frenkel pairs, nearly all in halides, and a like calculation of neutral oxygen vacancies was 0.8 eV off; those tests had no 4d or 5d guest. All those tests but the oxygen vacancies' had VASP's energies for the supercells, and not our DFT code's. The cells weren't relaxed again in our DFT code, which would usually change the energies only slightly."}, "notes": ["Charges from +2 to −2 were calculated, in a supercell of 80 atoms whose images lie 10.1 Å apart. There, at one mean-value k-point, away from Γ, VASP relaxed 17 defect structures with PBEsol, and then, with r²SCAN, the best at each charge that the defect held. A relaxation stops, often at its first step in the second functional, once it is predicted to gain under 4 meV more in the first or 8 meV in the second, and that gain is counted. One that runs out of steps may have up to 50 meV left. The size correction (after Kumagai and Oba) uses a static permittivity of 8.7 to 12.4 by axis.", "Where Hf has a partly filled d or f shell, its levels are less sure, since r²SCAN misplaces such a shell.", "An electron that might trap itself beside it wasn't sought. Only the nearest neighbours are listed, so longer bonds may be left out. HSE06 often makes so wide a gap too narrow, by a few tenths of an eV or, in the widest, by over 2 eV, so levels may lie further from one edge or both than is given, and one just inside the true gap may be missed. The edges' error also passes into the formation energies of charged states, and of those with a shallow or localised carrier.", "Spin–orbit coupling is left out, though it is strong in the 5d shell of Hf, so any level or spin that involves that shell is less sure.", "The remaining notes are on the crystal's structure and ground state.", "The measured crystal that matches it was made under high pressure, and may be only metastable at normal pressure.", "The gap of a halide in r²SCAN is typically 25 to 35% too narrow, by our tests."], "caution": "Some of these results are doubtful; see the notes after them.", "structure": {"cell": {"a": 5.589, "b": 5.602, "c": 7.98, "beta": 105.91}, "sites": [["Zr", "4e", 0.2117, 0.1666, 0.1698], ["F", "4e", 0.0053, 0.0399, 0.7086], ["F", "4e", 0.1414, 0.6578, 0.5213], ["F", "4e", 0.3131, 0.2405, 0.4522], ["F", "4e", 0.4827, 0.0423, 0.7348]], "relaxed_in": "r²SCAN", "starting_structure": "a measured one from the Crystallography Open Database"}, "values": {"host_band_gap_eV": 7.84, "stable_charges": [0], "transition_levels": [], "formation_energy_with_fermi_level_at_valence_band_top_eV": {"0": -0.03}, "formation_energy_with_fermi_level_in_mid_gap_eV": -0.03, "growth_for_these_energies": {"favours_the_defect": "most", "chemical_potentials_from_elements_at_0_K_eV": {"Hf": -0.12, "Zr": 0.0}, "in_equilibrium_with": ["solid HfF₄ from the Materials Project"]}}, "ground_state": {"method": "r²SCAN", "program": "our DFT code", "energy_above_hull_meV_per_atom": 0, "magnetic_order": "none"}, "notes_on_the_results": {"notes": ["Aligned by the mean electrostatic potential, HSE06's valence-band top lies 1.06 eV below r²SCAN's, and its conduction-band bottom 0.49 eV above r²SCAN's, whose gap is 6.29 eV with the supercell's settings. Unless it is said below, a deep level stays put while those edges move, so its depth changes by that edge's shift.", "The formation energies and levels are from single points in our DFT code with r²SCAN, at the same k-point, on the structures that VASP relaxed: the perfect cell's and the defect's at charges of +2 and 0, and also as the trapped hole distorts it. The elements' energies are our DFT code's too, as the chemical potentials are. The structures, the spins, the orbitals that decide which states count and the relaxation that follows a capture are VASP's. So are r²SCAN's own gap and band edges above, and the energy by which the perfect crystal traps a carrier, which therefore compares only roughly with the energies here.", "At a charge of 0, it has 8 F at 2.02 to 2.19 Å, where Zr had 8 F at 2.04 to 2.21 Å. At a charge of +1 the defect has the localised hole. It is shared by two F, which close from 2.32 to 1.93 Å and hold 50% and 47% of its orbital.", "The following capture's numbers are only for information, and aren't settled, since the energy of one of its two charges isn't. At a charge of +1 the defect can capture an electron from the conduction-band bottom, which frees 5.81 eV. The atoms then move, by 4.4 amu^½ Å in mass-weighted distance, and give 2.51 eV to phonons, so the emission peaks at 3.30 eV. Of that relaxation, 0.55 eV is the correction for the cell's size, mostly for the ions' polarisation beyond it. The motion and its forces are only those within the cell. By the forces that set off that motion, the phonons' mean energy is 57 meV, and so the Huang–Rhys factor is 44. That makes the band 0.89 eV wide at half its height in the cold, and 1.00 eV at 300 K. The two states' parabolas cross 1.1 eV up, which is the classical barrier to capture without light. Any error in HSE06's gap passes into these energies.", "A hole traps itself beside it by 2.08 eV, and in the perfect crystal by 2.01 eV, both by VASP, so the defect hardly binds it, and the energy and levels at a charge of +1 aren't counted.", "These numbers aren't settled, and are only for information. With the Fermi level at the valence-band top, the formation energy came out at −0.88 eV at a charge of +2 and −2.06 eV at +1. A localised carrier's energy is from an orbital of the distorted cell without it, and moves with its band edge from r²SCAN to HSE06. Counted from the valence-band top, the runs put the level (+1/0) at 2.04 eV.", "F₂ is taken as no richer than at 1000 K and 1 bar, and all else is at 0 K. When neutral it costs about nothing, so it mixes freely with the host."]}, "run_times": {"this_property": ["Our DFT code, r²SCAN single point, 5 runs: from 8 s (20 atoms, 40 k-points) to 89 s (80 atoms, 1 k-point) on 4 vCPUs, summing to 2.9 min.", "Our DFT code, HSE06 single point with band energies (20 atoms, 24 k-points, bands at 4 k-points): 82 s on 16 vCPUs (AMD EPYC).", "Our DFT code, r²SCAN single point with band energies, 2 runs (20 atoms, 90 k-points): 16 s (bands at 4 k-points) and 16 s (bands at 14 k-points) on 4 vCPUs.", "Our DFT code, r²SCAN DFPT Γ-point phonons, permittivity and Born charges with their ground state (20 atoms, 40 k-points, further k-points of its own for the field's response): 41 s on 16 vCPUs (AMD EPYC).", "pydefect, finite-size charge corrections, 21 runs: 2 to 5 s each on 4 vCPUs (AMD EPYC), summing to 53 s.", "Its runs, timed or not, include those on the perfect crystal, and any on an element, but not those behind its hull of competing phases."]}}